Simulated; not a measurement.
{"formula": "Mg2Sn", "space_group": "Fm-3m", "property": "relaxed structure and ground state", "method": {"name": "RPBE", "program": "dft", "in_general": "The crystal is relaxed with density functional theory in a plane-wave PAW code, using RPBE, a GGA functional, with spin. DFT starts from a learned potential's guess (PET-MAD or PET-OMat) where that lies near the starting structure, and from the starting structure too where the guess goes far. A few collinear magnetic orders are tried wherever a moment survives, and the relaxation keeps the starting symmetry unless such an order lowers it. All this is at 0 K, for perfectly ordered crystals, without zero-point energy, spin–orbit coupling, a Hubbard U or long-range dispersion forces."}, "values": {"volume_Å3_per_atom": 27.2, "density_g_per_cm3": 3.4, "formation_energy_eV_per_atom": -0.174, "band_gap_eV": 0.0, "magnetic_order": "none"}, "structure": {"cell": {"a": 6.885}, "sites": [["Mg", "8c", 0.25, 0.25, 0.25], ["Sn", "4a", 0, 0, 0]], "relaxed_in": "RPBE", "starting_structure": "a measured one from the Crystallography Open Database", "before_relaxation": {"space_group": "Fm-3m", "cell": {"a": 6.759}, "sites": [["Mg", "8c", 0.25, 0.25, 0.25], ["Sn", "4a", 0, 0, 0]]}}, "measured": ["Measured at an unlisted temperature: a = 6.759 Å (Brauer and Tiesler, Zeitschrift für anorganische und allgemeine Chemie 262, 319, 1950; COD 1537878). The relaxed volume is 5.7% larger."], "notes_on_the_results": {"notes": ["Relaxed Mg₂Sn: space group Fm-3m, 3 atoms in the primitive cell, 27.20 Å³ per atom, 3.40 g/cm³", "Neighbours: Mg has 4 Sn at 2.98 Å and 6 Mg at 3.44 Å. Sn has 8 Mg at 2.98 Å [cube].", "Formation energy: −0.174 eV per atom, from hcp Mg (space group P6_3/mmc) and grey Sn (space group Fd-3m).", "Magnetism: no moments survive from a start with parallel spins.", "Band gap (RPBE): none, as the valence and conduction bands overlap, by at least 0.17 eV. The density of states at the Fermi level, averaged over about 0.1 eV, is 0.08 per eV per atom."]}, "run_times": {"this_calculation": ["RPBE single point, 3 runs (3 atoms): from 1 s (7×7×7 k-mesh, spin-polarised, light settings) to 2 s (5×5×5 k-mesh, spin-polarised) on 4 vCPUs, summing to 4 s.", "RPBE relaxation, 2 runs (3 atoms): 3 s (8×8×8 k-mesh, 4 steps) and 5 s (14×14×14 k-mesh, 3 steps) on 4 vCPUs (AMD EPYC).", "RPBE single point with band energies, 3 runs (3 atoms, 8×8×8 k-mesh): from 1 s (bands at 18 k-points) to 3 s (bands at 298 k-points) on 4 vCPUs (AMD EPYC), summing to 6 s.", "Together these used 72 vCPU-seconds."]}}